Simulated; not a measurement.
{"formula": "LaIrAuGa2", "space_group": "P4/nmm", "property": "orbital make-up of the electronic states", "method": {"name": "r²SCAN, with Löwdin's projections of the states", "program": "our DFT code", "known_error": "In our tests on 61 crystals, our DFT code and VASP agreed within 0.05 eV on a centre and 1 point on a share nine times in ten, but another choice of orbitals often changes a share by 10 to 60% of itself, and typically moves a centre by 0.1 eV, or by 0.3 for an early metal's d and 0.7 for a metal's p."}, "notes": ["Our DFT code projects the states on free atoms' orbitals, made orthogonal by Löwdin's method, and our own script averages over energy, so counts and shares are approximate.", "A shell's centre is the mean energy of the middle 80% of its filled states, over all its element's atoms, and its marks are the means around their 10% and 90% points. Its count includes its share of the bonds, so a formally empty shell has one too.", "Energies are from the Fermi level, and states are counted down to −12 eV, or −17 for La 5d, Ga 4s and Ga 4p. A shell may have gaps between its marks, so its centre is a mean and needn't be a level. Weight in a distant band can pull a mark far out, and the centre too.", "Densities of states are of both spins, and are converged to about 5%, except beside narrow peaks and in dips. Those at the Fermi level are averaged over about 0.1 eV, so beside a steep edge they take in its tail.", "The rest of the states lies in shells that aren't named, such as most elements' outer s, or in no orbital, as between the atoms. Most metals' empty p shells aren't projected on, so their neighbours' counts and shares take in part of that weight.", "The d shell of La is wide enough to take in part of the neighbours' states, so its weight in the filled states and at the Fermi level can be too high.", "The f shell of La is empty in the free atom, so its count is mixed in from other states, and its weight in the filled states and at the Fermi level depends much on the projection.", "These states are calculated without spin–orbit coupling, which would split Au 5d and Ir 5d."], "values": {"filled_shells": {"La 5d": {"electrons_per_atom": 2.0, "centre_eV": -2.69, "lower_mark_eV": -7.0, "upper_mark_eV": -0.2}, "La 4f": {"electrons_per_atom": 0.2, "centre_eV": -1.79, "lower_mark_eV": -4.8, "upper_mark_eV": -0.2}, "Ir 5d": {"electrons_per_atom": 8.1, "centre_eV": -2.56, "lower_mark_eV": -4.3, "upper_mark_eV": -1.1}, "Au 5d": {"electrons_per_atom": 9.6, "centre_eV": -4.91, "lower_mark_eV": -6.3, "upper_mark_eV": -3.5}, "Ga 4s": {"electrons_per_atom": 1.2, "centre_eV": -6.72, "lower_mark_eV": -8.8, "upper_mark_eV": -1.8}, "Ga 4p": {"electrons_per_atom": 2.1, "centre_eV": -3.15, "lower_mark_eV": -6.7, "upper_mark_eV": -0.3}}, "states_at_the_fermi_level_per_eV_per_atom": 0.64, "mean_states_per_eV_per_atom_in_ranges_from_the_fermi_level": {"−1.5 to 0 eV": 0.5, "−0.3 to 0 eV": 0.69, "0 to 0.3 eV": 0.62, "0 to 1.5 eV": 0.47}, "shares_at_the_fermi_level_percent": {"Ga 4p": 37, "La 5d": 27, "Ir 5d": 19, "Au 5d": 4, "Ga 4s": 3, "La 4f": 3, "the rest": 7}, "states_at_the_fermi_level_per_eV_per_atom_of_its_element": {"La 5d": 0.86, "La 4f": 0.1, "Ir 5d": 0.61, "Au 5d": 0.12, "Ga 4s": 0.053, "Ga 4p": 0.59}}, "structure": {"origin_choice": 2, "cell": {"a": 4.353, "c": 10.527}, "sites": [["La", "2c", 0.25, 0.25, 0.2635], ["Ir", "2c", 0.25, 0.25, 0.626], ["Au", "2a", 0.75, 0.25, 0], ["Ga", "2b", 0.75, 0.25, 0.5], ["Ga", "2c", 0.25, 0.25, 0.8593]], "relaxed_in": "r²SCAN", "starting_structure": "a calculated one from the Open Quantum Materials Database"}, "ground_state": {"method": "r²SCAN", "program": "our DFT code", "energy_above_hull_meV_per_atom": 27, "magnetic_order": "none"}, "notes_on_the_results": {"notes": ["Within 1.5 eV of the Fermi level the density of states, per eV and atom and averaged over about 0.1 eV, is highest (0.73) at −0.15 eV. It stays above half of that from −0.97 to +0.97 eV. Within 1.5 eV of the Fermi level it is lowest (0.32) at +1.20 eV."]}, "run_times": {"this_property": ["Our DFT code, r²SCAN single point with density of states (10 atoms, 256 k-points, 1,575-point k-mesh for the density of states): 16 s on 16 vCPUs (AMD EPYC)."]}}